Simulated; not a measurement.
{"formula": "Y4As3", "space_group": "R-3m", "property": "orbital make-up of the electronic states", "method": {"name": "r²SCAN+rVV10, with Löwdin's projections of the states", "program": "our DFT code", "known_error": "In our tests on 61 crystals, our DFT code and VASP agreed within 0.05 eV on a centre and 1 point on a share nine times in ten, but another choice of orbitals often changes a share by 10 to 60% of itself, and typically moves a centre by 0.1 eV, or by 0.3 for an early metal's d and 0.7 for a metal's p."}, "notes": ["Our DFT code projects the states on free atoms' orbitals, made orthogonal by Löwdin's method, and our own script averages over energy, so counts and shares are approximate.", "A shell's centre is the mean energy of the middle 80% of its filled states, over all its element's atoms, and its marks are the means around their 10% and 90% points. Its count includes its share of the bonds, so a formally empty shell has one too.", "Energies are from the Fermi level, and states are counted down to −17 eV. A shell may have gaps between its marks, so its centre is a mean and needn't be a level. Weight in a distant band can pull a mark far out, and the centre too.", "Densities of states are of both spins, and are converged to about 5%, except beside narrow peaks and in dips. Those at the Fermi level are averaged over about 0.1 eV, so beside a steep edge they take in its tail.", "The rest of the states lies in shells that aren't named, such as most elements' outer s, or in no orbital, as between the atoms. Most metals' empty p shells aren't projected on, so their neighbours' counts and shares take in part of that weight.", "The d shell of Y is wide enough to take in part of the neighbours' states, so its weight in the filled states and at the Fermi level can be too high."], "values": {"filled_shells": {"Y 4d": {"electrons_per_atom": 2.0, "centre_eV": null, "lower_mark_eV": null, "upper_mark_eV": -0.5}, "As 4s": {"electrons_per_atom": 1.5, "centre_eV": -11.02, "lower_mark_eV": -11.5, "upper_mark_eV": -10.3}, "As 4p": {"electrons_per_atom": 3.9, "centre_eV": -2.99, "lower_mark_eV": -4.2, "upper_mark_eV": -1.9}}, "states_at_the_fermi_level_per_eV_per_atom": 0.38, "mean_states_per_eV_per_atom_in_ranges_from_the_fermi_level": {"−1.5 to 0 eV": 0.31, "−0.3 to 0 eV": 0.25, "0 to 0.3 eV": 0.61, "0 to 1.5 eV": 0.54}, "shares_at_the_fermi_level_percent": {"Y 4d": 87, "As 4p": 5, "the rest": 8}, "states_at_the_fermi_level_per_eV_per_atom_of_its_element": {"Y 4d": 0.58, "As 4s": 0.002, "As 4p": 0.044}}, "structure": {"cell": {"a": 4.079, "c": 38.669}, "sites": [["Y", "6c", 0, 0, 0.1267], ["Y", "6c", 0, 0, 0.3754], ["As", "3a", 0, 0, 0], ["As", "6c", 0, 0, 0.2464]], "relaxed_in": "r²SCAN+rVV10", "starting_structure": "a calculated one from the Alexandria database"}, "ground_state": {"method": "r²SCAN+rVV10", "program": "our DFT code", "energy_above_hull_meV_per_atom": 55, "magnetic_order": "none"}, "notes_on_the_results": {"notes": ["Part of Y 4d lies far down, among the s bands, which pull its lower mark down to −8.0 eV, and can pull its centre too, which comes out at −2.61 eV, so neither is given as a value.", "Within 1.5 eV of the Fermi level the density of states, per eV and atom and averaged over about 0.1 eV, is highest (0.81) at −0.90 eV. It stays above half of that from −1.08 to −0.68 eV. Within 1.5 eV of the Fermi level it is lowest (0.075) at −1.25 eV.", "The remaining notes are on the crystal's structure and ground state.", "An estimate puts this formula's other structure higher. It rests on a stored DFT result in our DFT code's r²SCAN, shifted by a fit to the scale of our DFT code's r²SCAN+rVV10. Only the shift depends on a structure that a learned potential relaxed."]}, "run_times": {"this_property": ["Our DFT code, r²SCAN+rVV10 single point with density of states (7 atoms, 10×10×10 k-mesh, 19×19×19 k-mesh for the density of states): 45 s on 16 vCPUs (AMD EPYC)."]}}